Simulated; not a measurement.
{"formula": "Ga2S3", "space_group": "Cc", "property": "the electronic and static permittivities, Born charges and optical vibrations at Γ", "method": {"name": "the dielectric response, starting from the crystal as relaxed in revPBE+D3", "program": "our DFT code", "run_in": "revPBE+D3", "as_run": ["Our DFT code calculated the response to a field and the vibrations at Γ by perturbation theory in revPBE+D3, for the relaxed crystal. The k-mesh may be coarse for the vibrations. It wasn't refined further, since a small error in their forces would change the static permittivity by under 4%."], "by_quantity": ["birefringence: revPBE+D3, of the electrons alone, at long wavelengths; in size", "refractive index: revPBE+D3, of the electrons alone, at long wavelengths"], "in_general": "Perturbation theory gives the electronic permittivity and, except in most magnets, the Born charges. Where it can't take the ground state's functional, another stands in. Harmonic vibrations give the ions' part. Against measurements, r²SCAN's electronic permittivity was typically 5% off (HSE06's 2%), at worst 31% high or 66% low, and the top frequency 3%. Across 120 crystals, r²SCAN's static permittivity was typically 4% off below 20, and 21% above. Our DFT code gives the electrons' response and force constants. A repeat uses VASP. Our own scripts take slopes where runs give only forces or Berry phases, impose symmetry and sum rules, find the modes, and apply Gonze and Lee's formulas."}, "notes": ["Our DFT code calculated the response to a field and the vibrations at Γ by perturbation theory in revPBE+D3, for the relaxed crystal. The k-mesh may be coarse for the vibrations. It wasn't refined further, since a small error in their forces would change the static permittivity by under 4%."], "values": {"electronic_permittivity": 6.23, "static_permittivity": 10.3, "refractive_index": 2.496, "birefringence": 0.043, "lowest_optical_vibration_at_Γ_in_cm⁻¹": 70, "highest_vibration_at_Γ_without_the_longitudinal_shift_in_cm⁻¹": 396, "highest_vibration_at_Γ_with_the_longitudinal_shift_in_cm⁻¹": 423}, "structure": {"cell": {"a": 10.976, "b": 6.335, "c": 6.991, "beta": 120.98}, "sites": [["Ga", "4a", 0, 0.0696, 0], ["Ga", "4a", 0.1585, 0.4023, 0.4932], ["S", "4a", 0.02, 0.4215, 0.1078], ["S", "4a", 0.2107, 0.0804, 0.6353], ["S", "4a", 0.3612, 0.3962, 0.1126]], "relaxed_in": "revPBE+D3", "starting_structure": "a measured one from the Crystallography Open Database"}, "notes_on_the_results": {"notes": ["Electronic permittivity ε∞, with the ions held: 6.22 along b, and from 6.13 to 6.34 in the plane of a and c, with a mean of 6.23. Well below the gap and above the vibrations, the mean gives a refractive index of 2.496, and the birefringence is 0.043.", "Born charges in e, as means over directions: Ga1 +2.65 (principal values +2.46, +2.53 and +2.97), Ga2 +2.63 (principal values +2.35, +2.57 and +2.97), S1 −1.85 (principal values −2.44, −2.27 and −0.84), S2 −1.62 (principal values −2.47, −1.36 and −1.02), S3 −1.81 (principal values −2.34, −2.28 and −0.82).", "Static permittivity, with the ions free and the cell held: 9.14 along b, and from 8.52 to 13.3 in the plane of a and c, with a mean of 10.3. Of the 4.07 that the ions add to the mean, 1.10 comes from the vibration at 86 cm⁻¹ (kinetic energy 72% S and 28% Ga), 0.58 from that at 303 cm⁻¹ (70% S and 30% Ga) and 0.34 from that at 317 cm⁻¹ (80% S and 20% Ga). The lowest vibration that adds 0.1 or more is at 70 cm⁻¹ (61% Ga and 39% S), and adds 0.15. The polar vibrations' mean frequency, weighted by what each adds and taken over inverse squares, is 130 cm⁻¹.", "Optical vibrations at Γ, without the longitudinal shift, run from 70 to 396 cm⁻¹, and number 27. The lowest one's kinetic energy is 61% Ga and 39% S, and the highest one's 76% S and 24% Ga. With the field that a long polar wave brings, the highest frequency in any direction is 423 cm⁻¹, and that vibration's kinetic energy is 71% S and 29% Ga."]}, "run_times": {"this_calculation": ["Our DFT code, revPBE+D3 DFPT Γ-point phonons, permittivity and Born charges with their ground state (10 atoms, 72 k-points, further k-points of its own for the field's response): 26 s on 16 vCPUs (AMD EPYC)."]}}